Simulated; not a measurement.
{"formula": "RbLiSnSe2", "space_group": "C2/m", "property": "Bader charges", "method": {"name": "r²SCAN+rVV10, with Bader's analysis of the density", "program": "our DFT code", "known_error": "In our tests on over 100 crystals, our DFT code's and VASP's mean charges of an element differed by 0.01 e in the median, and by about 0.3 e at most, in perchlorates, where our DFT code's match a calculation with all the electrons."}, "notes": ["Sites are numbered by element in the order of the structure's list, and are given only where an element's atoms differ by 0.05 e or more.", "A Bader charge is not an oxidation state: in a salt it's usually smaller, and in an alloy it also counts how the atoms share the space.", "Our own script averages the atoms' charges, and gives any maximum of the density on a bond between two like atoms of a non-metal or metalloid to those atoms.", "The values leave out spin–orbit coupling.", "The remaining notes are on the crystal's structure and ground state.", "The gap in r²SCAN+rVV10 is typically 20 to 30% too narrow, by our tests."], "caution": "The crystal's structure or ground state is in some doubt; see the notes after the results.", "structure": {"cell": {"a": 14.661, "b": 4.097, "c": 10.336, "beta": 111.5}, "sites": [["Rb", "4i", 0.107, 0, 0.211], ["Li", "4i", 0.203, 0, 0.9001], ["Sn", "4i", 0.4336, 0, 0.3395], ["Se", "4i", 0.1807, 0, 0.6355], ["Se", "4i", 0.383, 0, 1.0603]], "relaxed_in": "r²SCAN+rVV10", "starting_structure": "a calculated one from the Alexandria database"}, "values": {"mean_charges_e": {"Rb": 0.81, "Li": 0.87, "Sn": 0.71, "Se": -1.19}, "charges_of_unlike_sites_e": {"Se1": -1.03, "Se2": -1.36}, "mean_basin_volumes_Å3": {"Rb": 29.3, "Li": 3.6, "Sn": 29.5, "Se": 41.0}}, "ground_state": {"method": "r²SCAN+rVV10", "program": "our DFT code", "energy_above_hull_meV_per_atom": 26, "magnetic_order": "none"}, "notes_on_the_results": {"notes": ["The remaining notes are on the crystal's structure and ground state.", "The crystal's relaxation moved far from the starting structure.", "The crystal's strongest bonds, judged by their lengths, formed layers before its relaxation, and now form a three-dimensional network."]}, "run_times": {"this_property": ["Our DFT code, r²SCAN+rVV10 single point with Bader charges (10 atoms, 144 k-points): 19 s on 16 vCPUs (Intel Xeon)."]}}